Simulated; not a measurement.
{"formula": "Ba2CaCu2ZnO6", "space_group": "P4/mmm", "property": "a calculation that gave no result", "of": {"calculation": "magnetocrystalline anisotropy", "settings": {"functional": "r2SCAN", "self-consistent": false}}, "method": {"name": "magnetocrystalline anisotropy, for the crystal as relaxed in r²SCAN+U (U = 3 eV on Cu)", "program": "dft"}, "notes": ["The remaining notes are on the crystal's structure and ground state.", "In our tests on ten oxides and oxychlorides of divalent Cu, the gap in r²SCAN with a U missed measured ones by 0.4 eV on average, and was from 1.0 too narrow to 0.4 too wide.", "r²SCAN+U can choose the wrong magnetic order, or give one to a crystal that really has none."], "structure": {"cell": {"a": 3.872, "c": 12.418}, "sites": [["Ba", "2g", 0, 0, 0.2784], ["Ca", "1a", 0, 0, 0], ["Cu", "2h", 0.5, 0.5, 0.1212], ["Zn", "1d", 0.5, 0.5, 0.5], ["O", "2h", 0.5, 0.5, 0.3595], ["O", "4i", 0, 0.5, 0.1252]], "relaxed_in": "r²SCAN+U (U = 3 eV on Cu)", "starting_structure": "a calculated one from the Alexandria database"}, "ground_state": {"method": "r²SCAN+U", "program": "dft", "energy_above_hull_meV_per_atom": 59, "magnetic_order": "antiferromagnetic"}, "notes_on_the_results": {"notes": ["The anisotropy is not settled, since the spins' response to spin–orbit coupling could not be solved in second variation. Self-consistent runs, which don't need that response, weren't made."]}, "run_times": {"this_calculation": ["r²SCAN single point with force-theorem magnetic anisotropy, stopped by an error (24 atoms, 36 k-points, spin-polarised): 37 s on 16 vCPUs (AMD EPYC).", "r²SCAN single point (24 atoms, 36 k-points, spin-polarised): 31 s on 4 vCPUs (AMD EPYC).", "r²SCAN single point (24 atoms, 75 k-points, spin-polarised): 17 s on 16 vCPUs (AMD EPYC).", "pymatgen, Ewald sums of magnetic dipoles: 1 s on 4 vCPUs (AMD EPYC).", "Together these used 17 vCPU-minutes."]}}